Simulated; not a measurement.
{"material": "amorphous La₈₈Si₁₂ oxide", "nominal_atomic_percent": {"La": 34.38, "O": 60.94, "Si": 4.69}, "how_its_cells_were_made": "The learned potential PET-MAD-S 1.6 cooled 6 melts of about 99 atoms (starting temperature 3400 to 4100 K) at 75 to 91 K/ps, with its pressure corrected to DFT's, to 45% of their starting temperature, and then to 300 K in a few ps. VASP, in r²SCAN+rVV10 without spin, then relaxed each glass's atoms and volume at 0 K. Springs kept the hot anions from pairing. So fast a quench leaves more disorder than a real glass has, and the composition may really crystallise or unmix.", "cell": "Number 3 of 6. One cell's values scatter about the glass's.", "atoms_in_the_cell": {"La": 34, "O": 61, "Si": 5}, "structure": {"method": "A learned potential's quench, last relaxed in r²SCAN+rVV10 by our DFT code.", "cubic_cell_side_angstrom": 11.842, "positions_angstrom": {"La": [[10.65, 0.87, 8.04], [8.76, 0.72, 0.82], [8.57, 9.57, 8.54], [3.15, 9.88, 0.57], [5.06, 2.17, 5.98], [9.79, 3.27, 10.7], [4.09, 10.58, 8.89], [9.98, 4.78, 2.33], [5.37, 1.66, 0.22], [8.04, 6.62, 0.04], [10.61, 6.25, 9.39], [2.62, 7.94, 5.78], [0.57, 7.2, 0.8], [1.49, 4.87, 7.7], [5.91, 5.65, 5.71], [8.49, 11.15, 5.05], [9.15, 3.83, 6.46], [10.43, 7.2, 5.82], [5.55, 4.83, 1.85], [7.46, 7.96, 3.48], [10.87, 1.76, 3.66], [1.57, 4.11, 11.48], [2.45, 1.69, 2.3], [11.22, 10.06, 2.87], [1.54, 4.98, 3.91], [0.45, 0.04, 11.54], [6.57, 9.94, 11.57], [1.77, 1.11, 5.94], [7.08, 1.04, 9.02], [3.93, 6.72, 10.48], [6.48, 4.43, 9.33], [1.0, 8.88, 8.98], [5.25, 11.27, 3.29], [3.12, 2.05, 9.15]], "O": [[0.94, 7.2, 7.41], [11.15, 10.11, 7.39], [1.03, 9.44, 1.27], [9.41, 9.03, 4.35], [7.85, 5.71, 2.13], [4.93, 6.61, 3.34], [3.45, 7.12, 1.08], [0.47, 0.41, 2.09], [11.75, 11.44, 5.13], [0.05, 4.18, 9.75], [6.73, 9.98, 4.41], [3.81, 3.39, 1.35], [5.25, 2.59, 9.88], [10.82, 5.18, 7.26], [0.81, 4.98, 1.7], [11.23, 8.76, 10.69], [8.69, 3.11, 4.01], [6.89, 2.6, 2.02], [3.83, 0.06, 1.48], [2.33, 7.25, 3.43], [4.11, 9.12, 2.74], [4.76, 0.68, 7.71], [6.56, 3.77, 7.01], [10.17, 10.63, 0.46], [9.56, 11.82, 3.08], [5.11, 7.88, 6.14], [3.69, 0.93, 4.41], [8.48, 11.59, 7.37], [2.98, 2.9, 6.93], [10.64, 1.08, 10.46], [7.67, 2.19, 11.09], [1.17, 1.06, 8.15], [10.19, 8.2, 1.28], [2.96, 4.51, 9.59], [0.32, 8.87, 5.08], [9.66, 7.72, 7.94], [4.55, 8.91, 10.82], [5.87, 5.56, 11.42], [2.78, 5.67, 5.84], [8.0, 11.2, 10.2], [10.68, 2.1, 6.05], [1.84, 10.26, 6.69], [1.53, 6.94, 10.56], [1.97, 1.85, 11.47], [6.82, 1.23, 4.39], [5.6, 6.47, 8.33], [6.02, 3.74, 4.16], [6.98, 8.33, 1.32], [8.96, 2.55, 8.46], [10.15, 2.66, 1.36], [1.22, 2.62, 4.11], [8.56, 5.25, 9.82], [10.3, 5.61, 0.09], [5.13, 11.71, 10.53], [3.63, 8.22, 8.24], [2.1, 10.55, 10.25], [11.19, 5.48, 4.25], [8.06, 6.22, 5.36], [6.14, 9.15, 8.33], [8.71, 8.7, 10.91], [6.65, 11.64, 1.31]], "Si": [[7.17, 2.66, 3.62], [0.3, 10.16, 6.09], [5.2, 7.94, 7.76], [10.05, 9.12, 11.77], [3.74, 7.53, 2.65]]}}, "density": {"method": "The volume that VASP's r²SCAN+rVV10 gave after the learned potential's quench.", "known_error": "It was 4% from the measured density (root mean square) in 45 oxide glasses and dense films.", "g_per_cm3": 5.84}, "thermal_conductivity": {"method": "Calculated by the harmonic theory of Allen and Feldman, in r²SCAN+rVV10 without spin, by our plane-wave PAW DFT code. That relaxed the cell's atoms again at its volume, to 0.003 eV/Å, and found its force constants by perturbation theory, at 500 eV and Γ. They were interpolated to 4×4×4 wavevectors, with the long-ranged forces of the Born charges. A mode's diffusivity sums its couplings to the others by the heat flux, and we gave that sum's delta function a Gaussian's standard deviation of 0.82 meV, which is four spacings of the lower half of the modes. The modes have Bose–Einstein statistics, and the structure is frozen at every temperature. Anharmonicity, the long free paths of sound waves, any electrons' heat and a film's interfaces are left out.", "known_error": "It usually reads low, and it failed its check on films. For about 55 bulk oxide glasses at room temperature, it gave a median 0.8 of the measured value, and 0.65 to 1.1 for eight in ten. About a quarter of those were measured as diffusivities, which we multiplied by our own heat capacities. For 19 oxide and nitride films the median was 0.8 too, but that range was 0.5 to 1.6, and it predicted the changes between one laboratory's films no better than assuming none. In–Zn and In–Ga–Zn oxides read 0.45 to 0.75, and no oxide of Hf or Zr could be checked. Other temperatures are nearly unchecked, and the cold values can be much lower still, as Si₃N₄'s was at 100 K.", "cautions": ["Some of these results are doubtful; see the notes after them."], "at_300_k_w_per_m_k": 0.703, "along_x_y_and_z_at_300_k_w_per_m_k": [0.655, 0.753, 0.7], "by_temperature_w_per_m_k": {"100 K": 0.425, "150 K": 0.545, "200 K": 0.621, "250 K": 0.67, "300 K": 0.703, "400 K": 0.741, "500 K": 0.762, "600 K": 0.774}, "notes_on_the_results": {"cautions": ["In this cell, some interpolated modes away from Γ are imaginary, and are left out."]}}, "dielectric_response": {"method": "Perturbation theory in r²SCAN+rVV10 by our DFT code, on a shifted 2×2×2 mesh, with the ions' part from the harmonic modes at Γ. One soft mode can dominate that part in a cell.", "known_error": "These weren't themselves checked against measurements. In 356 oxide cells both constants were a median 2% above those of a method in VASP, whose static constant erred by about 25% against measured oxides. That one was 1.6 to 1.8 times too high for five of nine films with much La or Zr, and only 0.4 to 0.6 of the four highest measured constants, those of Nb₂O₅, SrTa₂O₆, LaLuO₃ and a bismuth borate.", "electronic_dielectric_constant": 4.02, "static_dielectric_constant": 22.0, "mean_born_charges_e": {"La": 4.04, "O": -2.51, "Si": 3.13}}, "run_times": ["r²SCAN+rVV10 relaxation, perturbation theory with a field and Allen–Feldman sums in our DFT code (100 atoms): 617 s on 16 vCPUs (AMD EPYC)."]}